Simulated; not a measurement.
{"formula": "Ag4(SO4)Te", "space_group": "P2_13", "property": "dielectric response", "method": {"name": "r²SCAN perturbation theory, at 0 K", "program": "dft"}, "notes": ["In our tests on crystals that have gaps under 1.5 eV and no Pb or Bi, the electronic permittivity was up to 40% off.", "The indices and the reflectance, at normal incidence, hold well below the gap and above the vibrations, and the polarisability is by Clausius and Mossotti's relation.", "Tensors have x along a and y in the plane of a and b, and a Born tensor is that of the atom at its site's listed position, with a row for each direction of the field. An element's sites are numbered in the structure's order.", "The listed frequencies are harmonic, at Γ and transverse, with each degenerate set given once. Stability away from Γ wasn't calculated.", "The static permittivity is for a cell that keeps its shape, so it leaves out any part from a piezoelectric strain.", "The values leave out spin–orbit coupling.", "The remaining notes are on the crystal's structure and ground state.", "r²SCAN puts Cu's and Ag's filled d levels too high, so such a compound's gap is typically 0.8 to 1.5 eV too narrow, and can close."], "caution": "Some of these results are doubtful; see the notes after them.", "structure": {"cell": {"a": 8.741}, "sites": [["Ag", "4a", -0.0093, -0.0093, -0.0093], ["Ag", "12b", 0.0256, 0.0976, 0.2919], ["Te", "4a", 0.6791, 0.6791, 0.6791], ["S", "4a", 0.3737, 0.3737, 0.3737], ["O", "4a", 0.2769, 0.2769, 0.2769], ["O", "12b", 0.0395, 0.5127, 0.7799]], "relaxed_in": "r²SCAN", "starting_structure": "a calculated one from the Materials Project"}, "values": {"static_permittivity": 11.5, "electronic_permittivity": 6.35, "ionic_permittivity": 5.18, "refractive_index": 2.52, "principal_refractive_indices": [2.519, 2.519, 2.519], "birefringence": 0.0, "reflectance_below_the_gap": 0.186, "electronic_polarisability_Å3_per_formula_unit": 25.5, "static_permittivity_tensor": [[11.5, 0, 0], [0, 11.5, 0], [0, 0, 11.5]], "electronic_permittivity_tensor": [[6.35, 0, 0], [0, 6.35, 0], [0, 0, 6.35]], "born_charges_e": [{"site": "Ag1", "mean": 1.53, "tensor": [[1.53, 0.07, 0.03], [0.03, 1.53, 0.07], [0.07, 0.03, 1.53]]}, {"site": "Ag2", "mean": 0.96, "tensor": [[0.95, -0.21, -0.05], [-0.21, 1.0, -0.18], [-0.08, -0.12, 0.92]]}, {"site": "Te", "mean": -0.74, "tensor": [[-0.74, 0.55, 0.13], [0.13, -0.74, 0.55], [0.55, 0.13, -0.74]]}, {"site": "S", "mean": 4.13, "tensor": [[4.13, 0.87, -0.37], [-0.37, 4.13, 0.87], [0.87, -0.37, 4.13]]}, {"site": "O1", "mean": -1.88, "tensor": [[-1.88, -0.93, -0.71], [-0.71, -1.88, -0.93], [-0.93, -0.71, -1.88]]}, {"site": "O2", "mean": -1.97, "tensor": [[-2.26, -0.82, -0.74], [-0.32, -1.7, -0.09], [-0.32, -0.49, -1.95]]}], "infrared_active_frequencies_cm-1": [29, 41, 46, 51, 57, 77, 81, 88, 93, 98, 107, 118, 120, 122, 145, 149, 163, 174, 180, 195, 438, 441, 578, 580, 612, 954, 1020, 1043, 1127], "permittivity_that_each_adds": [0.17, 0.01, 0.01, 0.0, 0.0, 0.0, 1.42, 0.25, 0.07, 0.39, 0.11, 0.19, 0.29, 0.63, 0.18, 0.24, 0.08, 0.27, 0.32, 0.05, 0.01, 0.0, 0.07, 0.0, 0.05, 0.0, 0.16, 0.09, 0.11], "other_optical_frequencies_cm-1": [33, 40, 43, 46, 63, 73, 85, 110, 122, 142, 151, 151, 175, 189, 438, 579, 613, 956, 1020, 1120], "highest_polar_longitudinal_frequency_cm-1": 1139}, "ground_state": {"method": "r²SCAN", "program": "dft", "energy_above_hull_meV_per_atom": 0, "magnetic_order": "none"}, "notes_on_the_results": {"notes": ["The k-mesh may be coarse for the vibrations. It wasn't refined further, since a small error in their forces would change the static permittivity by under 4%.", "The least direct gap is only 1.35 eV in r²SCAN, whose gaps are usually too narrow, so the electronic permittivity and the figures that follow from it may be too large. In our tests r²SCAN's ε∞ was 7% above measurement in GaAs, but 29% in Cu₂O, whose band edge has d states.", "Of the 5.18 that the ions add to the mean permittivity, 1.42 comes from the vibration at 81 cm⁻¹ (kinetic energy 50% Ag, 39% O and 11% S) and 0.63 from that at 122 cm⁻¹ (57% Ag and 32% O). The lowest vibration that adds 0.1 or more is at 29 cm⁻¹ (91% Ag), and adds 0.17. The polar vibrations' mean frequency, weighted by what each adds and taken over inverse squares, is 90 cm⁻¹.", "The lowest optical vibration's kinetic energy is 91% Ag, and the highest one's 56% O and 44% S.", "The remaining notes are on the crystal's structure and ground state.", "The crystal's relaxation moved far from the starting structure."], "on_the_method": {"known_error": "In our tests against measurements, in r²SCAN, electronic permittivities over 5, in transition metals' compounds, were typically 16% too high (12 crystals), and static ones under 20 in those compounds were 13% off (10, mostly measured at room temperature)."}}, "run_times": {"this_property": ["r²SCAN DFPT Γ-point phonons, permittivity and Born charges with their ground state (40 atoms, 32 k-points, further k-points of its own for the field's response): 13 s on one H100 GPU."]}}